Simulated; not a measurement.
{"formula": "Ho", "space_group": "P6_3/mmc", "property": "the elastic constants, and the bulk, shear and Young's moduli", "method": {"name": "small strains, starting from the crystal as relaxed in optB88-vdW", "program": "VASP 6.6.1", "run_in": "optB88-vdW", "as_run": ["VASP strained the relaxed crystal, in optB88-vdW."], "in_general": "The cell is strained slightly along each independent direction, its atoms are relaxed, and the elastic constants are read from the stresses, in the ground state's own method and magnetic order. The moduli are Hill's means for a dense polycrystal at 0 K. They say how a perfect crystal gives at first, and nothing of when it yields or breaks. Our DFT code, VASP or ABINIT gives the forces and stresses, and our own scripts fit the constants to them. Outside our DFT code they also relax the atoms, and they correct VASP's stress for its cutoff.", "caveats": ["Our PAW files hold the 4f electrons of Ho in the core, as those of a trivalent ion, so its 4f moments and levels are left out unless a method treats that shell by name."]}, "notes": ["VASP strained the relaxed crystal, in optB88-vdW."], "structure": {"cell": {"a": 3.556, "c": 5.532}, "sites": [["Ho", "2c", "1/3", "2/3", 0.25]], "relaxed_in": "optB88-vdW", "starting_structure": "a measured one from the Crystallography Open Database"}, "values": {"bulk_modulus_in_GPa": 44, "shear_modulus_in_GPa": 26, "Young's_modulus_in_GPa": 66}, "notes_on_the_results": {"notes": ["Elastic constants in GPa (atoms relaxed under strains of about 2%, x along a and y in the plane of a and b): C₁₁ = 74.8, C₁₂ = 22.5, C₁₃ = 28.8, C₃₃ = 89.9, C₄₄ = 26.4.", "A polycrystal, by Hill's mean: bulk modulus 44.1 GPa, shear modulus 26.4 GPa, Young's modulus 66.0 GPa, Poisson's ratio 0.25."]}, "run_times": {"this_calculation": ["The learned potential PET-OMat, finite-difference Hessian to precondition DFT's relaxation, 4 runs (2 atoms): 1 to 7 s each on 4 vCPUs (AMD EPYC), summing to 16 s.", "VASP, optB88-vdW relaxation in a fixed cell for the elastic constants, 4 runs (2 atoms, 7,935 k-points): from 64 s (1 step) to 7.3 min (3 steps) on 16 vCPUs (AMD EPYC), summing to 14 min.", "Together these used 3.9 vCPU-hours."]}}